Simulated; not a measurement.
{"formula": "Hf4AlGe7", "space_group": "I-4m2", "property": "electric field gradients and quadrupole couplings", "method": {"name": "r²SCAN", "program": "dft", "known_error": "In our tests on 74 crystals, 83 quadrupole couplings of various elements lay typically 10% from the measured ones, and within 25% four times in five, though small ones can be far off."}, "notes": ["The gradients are for atoms at rest. Vzz is the tensor's principal value of largest size. A coupling is the size of eQVzz/h, for the isotope's tabulated quadrupole moment Q (Stone, IAEA, INDC(NDS)-0833, 2021). A site's number counts its element's sites in the structure's order.", "Spin–orbit coupling is left out, which can move the gradients at and beside Hf. In our tests it moved some heavy elements' by next to nothing, and Bi's in Bi₂Se₃ by over half."], "values": {"sites": {"Hf1": {"Vzz_1e21_V_per_m2": -0.48, "asymmetry": 0.61, "isotope": "177Hf", "quadrupole_coupling_size_MHz": 39.5, "highest_NQR_line_MHz": 8.13}, "Hf2": {"Vzz_1e21_V_per_m2": -4.05, "asymmetry": 0.45, "isotope": "177Hf", "quadrupole_coupling_size_MHz": 330, "highest_NQR_line_MHz": 69.2}, "Al": {"Vzz_1e21_V_per_m2": -1.88, "asymmetry": 0.0, "Vzz_axis": "along c", "isotope": "27Al", "quadrupole_coupling_size_MHz": 6.68, "highest_NQR_line_MHz": 2.0}, "Ge1": {"Vzz_1e21_V_per_m2": -1.71, "asymmetry": 0.0, "isotope": "73Ge", "quadrupole_coupling_size_MHz": 8.12, "highest_NQR_line_MHz": 1.35}, "Ge2": {"Vzz_1e21_V_per_m2": -11.7, "asymmetry": 0.0, "isotope": "73Ge", "quadrupole_coupling_size_MHz": 55.7, "highest_NQR_line_MHz": 9.28}, "Ge3": {"Vzz_1e21_V_per_m2": -12.0, "asymmetry": 0.0, "isotope": "73Ge", "quadrupole_coupling_size_MHz": 57.0, "highest_NQR_line_MHz": 9.51}, "Ge4": {"Vzz_1e21_V_per_m2": 14.9, "asymmetry": 0.44, "isotope": "73Ge", "quadrupole_coupling_size_MHz": 70.6, "highest_NQR_line_MHz": 11.6}, "Ge5": {"Vzz_1e21_V_per_m2": 17.0, "asymmetry": 0.39, "isotope": "73Ge", "quadrupole_coupling_size_MHz": 80.6, "highest_NQR_line_MHz": 13.3}}}, "structure": {"cell": {"a": 3.774, "c": 29.748}, "sites": [["Hf", "4e", 0, 0, 0.1777], ["Hf", "4f", 0, 0.5, 0.0742], ["Al", "2a", 0, 0, 0], ["Ge", "2b", 0, 0, 0.5], ["Ge", "2c", 0, 0.5, 0.25], ["Ge", "2d", 0, 0.5, 0.75], ["Ge", "4e", 0, 0, 0.3464], ["Ge", "4f", 0, 0.5, 0.5917]], "relaxed_in": "r²SCAN", "starting_structure": "a guess, made by putting other elements into another crystal's structure, and relaxing or resizing it with learned potentials"}, "ground_state": {"method": "r²SCAN", "program": "dft", "energy_above_hull_meV_per_atom": 0, "magnetic_order": "none"}, "notes_on_the_results": {"notes": ["By Löwdin's projections, Al's p orbital along the axis of Vzz holds 0.81 electrons, and the two across it 0.63 each on average. These counts move charge from anions to cations, so they compare only between sites with like neighbours, and to about 0.03 electron. In our tests an imbalance of under 0.2 electron followed the gradient poorly.", "At Hf1, Hf2, Ge1, Ge2, Ge3, Ge4 and Ge5, a coarser mesh of k-points may change the gradient by up to a quarter, or by 0.04 × 10²¹ V/m² where it is small."]}, "run_times": {"this_property": ["r²SCAN single point with electric field gradients (12 atoms, 1,152 k-points): 30 s on 16 vCPUs (AMD EPYC).", "r²SCAN single point with electric field gradients (12 atoms, 400 k-points): 43 s on 4 vCPUs (AMD EPYC).", "r²SCAN single point (12 atoms, 400 k-points): 60 s on 4 vCPUs (AMD EPYC).", "Together these used 15 vCPU-minutes."]}}